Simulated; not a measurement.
{"formula": "NiIr2Se5", "space_group": "Cmcm", "property": "Mössbauer parameters", "of": {"nucleus": "193Ir"}, "method": {"name": "r²SCAN+rVV10", "program": "dft", "known_error": "These runs use the DFT code's usual PAW data, as the ground state did."}, "notes": ["The hyperfine field rests on the calculated magnetic order, leaves out its orbital and dipolar parts, which can be as large, and isn't given as a value. It has hardly been tested at this nucleus, and may be several times off.", "Spin–orbit coupling is left out, which can move the gradients at and beside Ir. In our tests it moved some heavy elements' by next to nothing, and Bi's in Bi₂Se₃ by over half.", "The gradients are those of the magnetic state, whose order, uneven filling of the orbitals or slight distortion can give a site a gradient or an asymmetry that the structure's symmetry forbids.", "The remaining notes are on the crystal's structure and ground state.", "Without a U, r²SCAN+rVV10 can turn an insulating sulfide or selenide with moments into a metal, as r²SCAN did GaV₄S₈ in our tests, though most such metals had no gap in HSE06 either.", "r²SCAN+rVV10 can give a metal moments that are too large, or that the real one lacks, and can choose the wrong order."], "values": {"sites": {"Ir": {"isomer_shift_mm_per_s": -0.61, "quadrupole_splitting_mm_per_s": 1.62, "Vzz_1e21_V_per_m2": 10.5, "asymmetry": 0.01, "Vzz_axis": "towards a neighbouring Se", "contact_hyperfine_field_T": null}}}, "structure": {"cell": {"a": 3.601, "b": 12.258, "c": 15.158}, "sites": [["Ni", "4c", 0, 0.2024, 0.25], ["Ir", "8f", 0, 0.2814, 0.6057], ["Se", "4c", 0, 0.8278, 0.25], ["Se", "8f", 0, 0.0834, 0.1384], ["Se", "8f", 0, 0.3428, 0.0514]], "relaxed_in": "r²SCAN+rVV10", "starting_structure": "a calculated one from the Open Quantum Materials Database"}, "ground_state": {"method": "r²SCAN+rVV10", "program": "dft", "energy_above_hull_meV_per_atom": 120, "magnetic_order": "antiferromagnetic"}, "notes_on_the_results": {"notes": ["The parameters are for atoms at rest. Velocities are for the γ ray of 73 keV. The splitting has the sign of eQVzz, for the ground level's tabulated quadrupole moment Q of +751 mb (Stone, IAEA, INDC(NDS)-0833, 2021).", "At Ir the calculation gives a contact hyperfine field of size 0.6 T.", "By Löwdin's projections in the DFT code, Ir's d orbitals hold 7.88 electrons, and dxy + dx²−y² − (dxz + dyz)/2 − dz² is +0.07, with z along the axis of Vzz. These counts move charge from anions to cations, so they compare only between sites with like neighbours, and to about 0.03 electron. A positive imbalance makes Vzz more positive, but uneven p orbitals, which aren't counted, often outweigh it.", "The isomer shift is against Ir metal, from the density at the nucleus by a straight line that is fitted to the measured shifts of 7 sites. So few sites make the known error itself unsure, and five of them are complex ions, which we calculated in salts of our own choice.", "The remaining notes are on the crystal's structure and ground state.", "Spin–orbit coupling takes the ground state's density of states at the Fermi level from 0.48 to 0.60 per eV per atom."]}, "run_times": {"this_property": ["r²SCAN+rVV10 single point with electric field gradients (16 atoms, 576 k-points, spin-polarised): 6.2 min on 16 vCPUs (Intel Xeon).", "r²SCAN+rVV10 single point with electric field gradients on a coarser k-mesh as a check (16 atoms, 324 k-points, spin-polarised): 3.6 min on 16 vCPUs (Intel Xeon).", "r²SCAN+rVV10 single point (16 atoms, 324 k-points, spin-polarised): 2.9 min on 16 vCPUs (AMD EPYC).", "Together these used 3.4 vCPU-hours."]}}